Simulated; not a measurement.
{"formula": "V3Au2", "space_group": "I4/mmm", "property": "dilute substitutional solute", "of": {"solute": "Mn"}, "method": {"name": "r²SCAN supercell, relaxed in a fixed cell and corrected for its strain", "program": "dft", "known_error": "In pure non-magnetic metals, plain r²SCAN missed 22 measured heats of solution by 0.13 eV on average and up to 0.5, 32 changes of volume by 0.6 Å³ and up to 3.8, with transition metals' the worst, and 18 bindings with a vacancy by 0.07 eV and up to 0.2, and all three heats at saturation were 0.3 to 0.7 eV too high; no compound was checked; no magnet was checked in this functional."}, "notes": ["One atom of Mn took the place of one of Au or V in an antiferromagnetic supercell of 60 atoms that repeats every 9.8 Å, and the atoms were relaxed in the fixed cell. Each of three unlike sites was calculated.", "An element's sites are numbered in the order in which the structure lists them.", "The values leave out spin–orbit coupling.", "The remaining notes are on the crystal's structure and ground state.", "r²SCAN can give a metal moments that are too large, or that the real one lacks, and can choose the wrong order."], "structure": {"cell": {"a": 3.114, "c": 15.664}, "sites": [["V", "2a", 0, 0, 0], ["V", "4e", 0, 0, 0.4126], ["Au", "4e", 0, 0, 0.1897]], "relaxed_in": "r²SCAN", "starting_structure": "a calculated one from the Open Quantum Materials Database"}, "values": {"replaces": "Au", "heat_of_solution_from_its_element_eV": 0.02, "chemical_potential_of_the_replaced_atom_for_that_heat_from_its_element_eV": -0.21, "heat_of_solution_at_saturation_eV": 0.53, "change_of_volume_Å3_per_solute_atom": -1.5, "solute_moment_μB": 4.1}, "ground_state": {"method": "r²SCAN", "program": "dft", "energy_above_hull_meV_per_atom": 16, "magnetic_order": "antiferromagnetic"}, "notes_on_the_results": {"notes": ["Its heat of solution on Au is 0.02 eV, counted from antiferromagnetic δ-Mn (space group Im-3m, lower in r²SCAN than its usual form). That is for the growth of the host that favours the solute most, with a chemical potential, counted from the element at 0 K, of −0.21 eV for Au, in equilibrium with solid VAu₂ from the Materials Project and solid V₃Au from the Materials Project. The heat would be 0.20 eV on V2 and 0.37 eV on V1, in the growth that favours each. At saturation the heat on Au is 0.53 eV, with chemical potentials, counted from the elements at 0 K, of −0.51 eV for Mn and −0.21 eV for Au, in equilibrium with solid VAu₂ from the Materials Project, solid V₃Au from the Materials Project and solid Mn₂Au₃ from Alexandria. That heat depends on how stable solid Mn₂Au₃ really is, for which only a predicted structure was used. The higher the heat at saturation, the less dissolves.", "With the Mn on Au, relaxing moves the nearest atoms: 5 V by 0.01 Å outwards on average; 8 Au by 0.05 Å inwards on average. The Mn ends 0.09 Å off the site, and as nearest neighbours has 5 V at 2.76 to 3.05 Å and 8 Au at 2.82 to 3.05 Å. By the cell's stress and the host's bulk modulus, each atom of Mn would shrink the crystal by 1.5 Å³, or 10% of a mean atom's volume. The Mn has a moment of 4.11 μB. A real solute's may fluctuate or be screened, which this calculation can't show, and its size and heat depend on it. The cell has a net moment of 4.30 μB, along the solute's.", "On V2 the Mn would change the volume by +1.7 Å³, has a moment of 3.55 μB, and has 9 V at 2.63 to 3.13 Å and 4 Au at 2.70 Å. On V1 it would change the volume by +4.3 Å³, has a moment of 3.47 μB, and has 12 V at 2.61 to 3.09 Å and 2 Au at 2.89 Å.", "No site between the atoms was calculated. Each cell was relaxed again after the Mn had been pushed 0.3 Å off its place, so that no symmetry could hold it. That gained no more than 0.02 eV. A lower form may still have been missed. Zero-point motion and the entropy of vibrations are left out."]}, "run_times": {"this_property": ["Choice of a supercell: 6 s on 16 vCPUs (Intel Xeon).", "r²SCAN single point, 12 runs (spin-polarised): from 1.9 min (60 atoms, 24 k-points) to 16 min (60 atoms, 175 k-points) on 16 vCPUs (Intel Xeon), summing to 60 min.", "r²SCAN relaxation in a fixed cell, 10 runs (60 atoms, 24 k-points, spin-polarised): from 2.5 min (4 steps) to 7.9 min (6 steps) on 16 vCPUs (Intel Xeon), summing to 46 min.", "Together these used 28 vCPU-hours.", "Its runs, timed or not, include those on the perfect crystal, but not any shared ones behind its elements' energies and its competing phases."]}}